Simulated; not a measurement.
{"formula": "Cs3Ge2Cl9", "space_group": "P3m1", "property": "spin–orbit splittings at the band edges", "method": {"name": "r²SCAN with spin–orbit coupling", "program": "dft", "known_error": "In our tests on 11 semiconductors with no atom heavier than tellurium, r²SCAN's split-off energies were typically 5% under the measured ones (in Carrier and Wei, arXiv:cond-mat/0403409), while its gaps are usually too narrow, and its spin splittings have had only one test against measurement (Sakano et al., arXiv:1205.3005)."}, "notes": ["The bands, and so the gap, were made self-consistent with spin–orbit coupling, with no atom moved.", "The remaining notes are on the crystal's structure and ground state.", "The gap of a halide in r²SCAN+rVV10 is typically 25 to 35% too narrow, by our tests."], "structure": {"cell": {"a": 7.257, "c": 9.015}, "sites": [["Cs", "1a", 0, 0, 0], ["Cs", "1b", "1/3", "2/3", 0.3307], ["Cs", "1c", "2/3", "1/3", 0.6604], ["Ge", "1a", 0, 0, 0.4647], ["Ge", "1b", "1/3", "2/3", 0.8434], ["Cl", "3d", 0.1829, 0.8171, 0.6903], ["Cl", "3d", 0.4847, 0.5153, 0.9867], ["Cl", "3d", 0.8406, 0.1594, 0.3308]], "relaxed_in": "r²SCAN+rVV10", "starting_structure": "a guess, made by putting other elements into another crystal's structure, and relaxing or resizing it with learned potentials"}, "values": {"r²SCAN_gap_without_the_coupling_eV": 1.76, "r²SCAN_gap_with_the_coupling_eV": 1.76, "valence_top_at": "H", "conduction_bottom_at": "A", "valence_spin_splitting_meV": 2, "conduction_spin_splitting_meV": 0, "conduction_spin_splitting_coefficient_α_eV_Å": "under 0.05"}, "ground_state": {"method": "r²SCAN+rVV10", "program": "dft", "energy_above_hull_meV_per_atom": 0, "magnetic_order": "none"}, "notes_on_the_results": {"notes": ["Without the coupling, neither edge is a threefold level that lies clear of the other bands, so no split-off energy is given.", "Spins at the valence edge: the band's two branches lie 1.8 meV apart. The edge is a valley away from the k-points at which time reversal makes them meet, so it has no linear coefficient.", "Spins at the conduction edge: the band's two branches lie within 1 meV of each other. Near A they have no splitting that is linear in k, or one with a coefficient under 0.05 eV Å."]}, "run_times": {"this_property": ["r²SCAN single point, 2 runs (14 atoms): 10 s (100 k-points) and 11 s (36 k-points) on 4 vCPUs.", "r²SCAN single point with band energies, 2 runs (14 atoms, 36 k-points): 12 s (bands at 25 k-points) and 17 s (bands at 16 k-points) on 4 vCPUs.", "r²SCAN+SOC single point with band energies (14 atoms, 36 k-points, with a search for the band edges over many further k-points): 27 s on 16 vCPUs (AMD EPYC).", "Together these used 11 vCPU-minutes."]}}